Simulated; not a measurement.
{"formula": "Ba3Ag2Te4", "space_group": "C2/m", "property": "band gap under pressure", "method": {"name": "r²SCAN+rVV10, from cells of slightly less and more volume with the shape and atoms relaxed, at 0 K", "program": "dft", "known_error": "In our tests of r²SCAN on nine mostly stiff crystals without moments, the gap's dE/d ln V was on average 1.0 eV from the measured one and its dE/dP 7 meV per GPa, though a soft crystal's error per GPa can be many times that."}, "notes": ["The slopes leave out spin–orbit coupling, which can change them.", "The remaining notes are on the crystal's structure and ground state.", "r²SCAN+rVV10 puts Cu's and Ag's filled d levels too high, so such a compound's gap is typically 0.6 to 1.1 eV too narrow, and can close.", "With spin–orbit coupling a gap in r²SCAN+rVV10 is usually too narrow, so it needn't be nearer the real one than the gap without."], "caution": "Some of these results are doubtful; see the notes after them.", "values": {"gap_slope_with_pressure_meV_per_GPa": -47.8, "gap_slope_with_log_volume_eV": 1.69, "least_direct_gap_slope_with_log_volume_eV": -0.07, "hydrostatic_bulk_modulus_GPa": 35.4}, "structure": {"cell": {"a": 15.866, "b": 4.638, "c": 10.136, "beta": 123.75}, "sites": [["Ag", "4i", 0.3076, 0, 0.6138], ["Ba", "2a", 0, 0, 0], ["Ba", "4i", 0.3663, 0, 0.2836], ["Te", "4i", 0.0848, 0, 0.4021], ["Te", "4i", 0.3202, 0, 0.9065]], "relaxed_in": "r²SCAN+rVV10", "starting_structure": "a calculated one from the Alexandria database"}, "ground_state": {"method": "r²SCAN+rVV10", "program": "dft", "energy_above_hull_meV_per_atom": 32, "band_gap_eV": 1.65, "band_gap_with_spin_orbit_eV": 1.43, "magnetic_order": "none"}, "notes_on_the_results": {"notes": ["With 2% less and more volume (steps of 0.02 in ln V), and the shape and atoms relaxed, the pressure changes by +0.75 and −0.67 GPa, which is a bulk modulus of 35.4 GPa. Each 1% of volume changes a by 0.39%, b by 0.31% and c by 0.28%, and the angles too.", "The r²SCAN+rVV10 gap changes by −34 meV when squeezed and by +34 meV when stretched, so dE/d ln V is 1.69 eV and dE/dP is −47.8 meV per GPa.", "The least direct gap changes by 0 meV when squeezed and by −3 meV when stretched, so its dE/d ln V is −0.07 eV and its dE/dP is 1.9 meV per GPa. The two sides differ, so that slope is rough.", "A slope of under 1 eV in the volume is within the method's error, so even its sign is unsure."]}, "run_times": {"this_property": ["r²SCAN+rVV10 relaxation in a fixed cell, 7 runs (9 atoms, 135 k-points): from 9 s (1 step) to 25 s (5 steps) on 16 vCPUs (AMD EPYC), summing to 1.9 min.", "r²SCAN+rVV10 single point with band energies (9 atoms, 36 k-points, bands at 60 k-points): 11 s on 16 vCPUs (AMD EPYC).", "r²SCAN+rVV10 single point with band energies, 2 runs (9 atoms, 36 k-points, bands at 41 k-points): 22 to 23 s each on 4 vCPUs (AMD EPYC).", "Together these used 37 vCPU-minutes."]}}